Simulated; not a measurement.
{"formula": "TiHSeBr", "space_group": "R3m", "property": "effective masses", "method": {"name": "r²SCAN+rVV10 without spin–orbit coupling or phonons, as the bare bands' conductivity masses, averaged over each edge's carriers at 300 K", "program": "The DFT code and BoltzTraP2 26.3.1", "known_error": "In our tests against HSE06 with spin–orbit coupling, r²SCAN's mean masses were 8% off for the electrons of 12 semiconductors and 13% off for the holes of nine, which were mostly too light."}, "notes": ["A carrier's mass is the harmonic mean over directions.", "The distance to the next band is the least at one k-point, among the states within 0.1 eV of the edge.", "Coordinates of k are in the reciprocal axes of the conventional cell.", "The remaining notes are on the crystal's structure and ground state.", "The gap in r²SCAN+rVV10 is typically 20 to 30% too narrow, by our tests."], "values": {"electron_mass_mₑ": 1.4, "electron_masses_by_direction_mₑ": {"in the ab plane": 2.0, "along c": 0.92}, "electron_density_of_states_mass_mₑ": 5.1, "effective_density_of_conduction_states_at_300_K_per_cm3": 2.9e+20, "conduction_bottom_at": "near k = (0.15, 0.15, 0)", "distance_to_the_next_conduction_band_eV": 0.29, "hole_mass_mₑ": 0.97, "hole_masses_by_direction_mₑ": {"in the ab plane": 0.87, "along c": 1.3}, "hole_density_of_states_mass_mₑ": 3.0, "effective_density_of_valence_states_at_300_K_per_cm3": 1.3e+20, "valence_top_at": "near k = (0.05, 0.03, 1.47)", "distance_to_the_next_valence_band_eV": 0.69}, "structure": {"cell": {"a": 3.391, "c": 20.27}, "sites": [["Ti", "3a", 0, 0, 0], ["H", "3a", 0, 0, 0.3343], ["Se", "3a", 0, 0, 0.5843], ["Br", "3a", 0, 0, 0.7569]], "relaxed_in": "r²SCAN+rVV10", "starting_structure": "a calculated one from the Alexandria database"}, "ground_state": {"method": "r²SCAN+rVV10", "program": "dft", "energy_above_hull_meV_per_atom": 26, "magnetic_order": "none"}, "run_times": {"this_property": ["r²SCAN+rVV10 single point with band energies, 7 runs (4 atoms, 196 k-points): from 5 s (bands at 88 k-points) to 20 s (bands at 292 k-points) on 4 vCPUs (Intel Xeon), summing to 90 s.", "BoltzTraP2, band interpolation and Boltzmann transport (4 atoms, 3 bands, 604 irreducible k-points): 46 s on 4 vCPUs (AMD EPYC).", "Together these used 9.1 vCPU-minutes."]}}